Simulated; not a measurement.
{"formula": "Na2SiS3", "space_group": "P2_1/c", "property": "refractive index and optical absorption", "method": {"name": "r²SCAN by independent particles, moved to HSE06's gap, without excitons, local fields, phonons or spin–orbit coupling", "program": "our DFT code", "known_error": "In our tests on 54 crystals with direct gaps over 1.2 eV, it missed the refractive index measured below the gap by 3% on average, while Abbe numbers were about a quarter too high, and absorption near the edge was often only half the measured."}, "notes": ["Coordinates of k are in the reciprocal axes of the conventional cell.", "The remaining notes are on the crystal's structure and ground state.", "The gap in r²SCAN is typically 20 to 30% too narrow, by our tests."], "caution": "The crystal's structure or ground state is in some doubt; see the notes after the results.", "structure": {"cell": {"a": 6.804, "b": 15.162, "c": 5.762, "beta": 113.89}, "sites": [["Na", "4e", 0.0555, 0.1666, 0.019], ["Na", "4e", 0.2849, 0.5331, 0.1596], ["Si", "4e", 0.4536, 0.1726, 0.6552], ["S", "4e", 0.1283, 0.1442, 0.554], ["S", "4e", 0.3309, 0.5712, 0.668], ["S", "4e", 0.4719, 0.6974, 0.1741]], "relaxed_in": "r²SCAN", "starting_structure": "a guess, made by putting other elements into another crystal's structure, and relaxing or resizing it with learned potentials"}, "values": {"refractive_index_at_long_wavelengths": 1.99, "electronic_permittivity": 3.96, "refractive_index_at_589_nm": 2.05, "refractive_index_at_589_nm_by_polarisation": {"at 36° from c": 2.04, "at 12° from a": 2.06, "along b": 2.07}, "birefringence_at_long_wavelengths": 0.029, "birefringence_at_589_nm": 0.03, "abbe_number": 23, "onset_of_direct_absorption_at_1_per_μm_eV": 4.71, "onset_above_band_gap_eV": 0.12, "onset_of_direct_absorption_at_10_per_μm_eV": 4.95, "direct_absorption_at_589_nm_per_μm": 0, "efficiency_of_an_ideal_solar_cell_0.5_μm_thick_by_direct_absorption_percent": 0.0}, "ground_state": {"method": "r²SCAN", "program": "our DFT code", "energy_above_hull_meV_per_atom": 0, "magnetic_order": "none"}, "notes_on_the_results": {"notes": ["Every transition is moved up by 0.54 eV, which makes the least direct gap 4.59 eV, as in HSE06. That is also its band gap.", "The transition across r²SCAN's least direct gap, at a point near k = (0.44, 0, −0.51), is weak: its Kane energy 2|p|²/m is 0.03 eV, as a mean over polarisations. That is summed over the 2 transitions within about 0.03 eV of the lowest. The first transition at that point whose mean Kane energy is 1 eV or more lies 0.26 eV higher.", "Some polarisation reaches 1 per μm at 4.67 eV, and at 4.80 eV all of them do, a spread of 0.13 eV. The first polarisation lies along c and the last along b, 90° apart.", "Up to 12 eV, the mean ε₂, smoothed by 0.1 eV, has peaks of 5.9 at 6.5 eV and 6.9 at 8.7 eV.", "The onsets share the error of HSE06's gap. In our tests on crystals other than halides to which it gave 4 to 6 eV, HSE06 missed 14 measured band gaps by 0.4 eV on average, nearly always too narrow, and 28 edges of absorption by as much, either way.", "The remaining notes are on the crystal's structure and ground state.", "Only estimates put some other structures of this formula higher, so one may still be lower. They rest partly on a stored DFT result in ABINIT's r²SCAN, shifted by a fit to the scale of our DFT code's r²SCAN, and partly on a structure that a learned potential relaxed, and DFT didn't."]}, "run_times": {"this_property": ["Our DFT code, HSE06 single point with band energies (24 atoms, 10 k-points, bands at 9 k-points): 21 s on 16 vCPUs (AMD EPYC).", "Our DFT code, r²SCAN single point with independent-particle optics (24 atoms, 40 k-points, 181 bands, k·p interpolation between the k-points): 1.8 min on 4 vCPUs (AMD EPYC).", "Our DFT code, r²SCAN single point with independent-particle optics (24 atoms, 40 k-points, 1 k-point for the optics, 52 empty bands): 12 s on 16 vCPUs (AMD EPYC).", "Together these used 16 vCPU-minutes."]}}